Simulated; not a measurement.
{"material": "amorphous Ni₆₈Ti₁₂Ta₁₁N₉", "nominal_atomic_percent": {"N": 9.0, "Ni": 68.0, "Ta": 11.0, "Ti": 12.0}, "how_its_cells_were_made": "The learned potential PET-MAD-S 1.6 cooled 6 melts of about 100 atoms (starting temperature 3100 to 3700 K) at 68 to 230 K/ps, with its pressure corrected to DFT's, to 45% of their starting temperature, and then to 300 K in a few ps. VASP, in r²SCAN at one k-point, without spin, then relaxed each glass's atoms and volume at 0 K. Springs keep nitrogen atoms from pairing while a cell is hot, so a real melt might lose that nitrogen as gas. So fast a quench leaves more disorder than a real glass has, and the composition may really crystallise or unmix.", "cell": "Number 2 of 6. One cell's values scatter about the glass's.", "atoms_in_the_cell": {"N": 9, "Ni": 68, "Ta": 11, "Ti": 12}, "structure": {"method": "A learned potential's quench, relaxed in r²SCAN by VASP.", "cubic_cell_side_angstrom": 10.523, "positions_angstrom": {"N": [[9.81, 10.52, 2.31], [9.91, 10.27, 10.18], [2.04, 10.36, 2.4], [4.47, 2.72, 4.76], [6.68, 9.73, 3.78], [9.46, 5.75, 5.14], [5.04, 1.14, 2.59], [7.29, 10.24, 0.41], [4.5, 0.02, 0.03]], "Ni": [[7.09, 5.35, 0.19], [7.42, 1.9, 5.99], [10.22, 6.58, 9.23], [6.33, 7.63, 0.72], [1.37, 2.0, 0.44], [4.94, 5.25, 6.71], [3.02, 4.34, 4.82], [0.28, 4.66, 7.86], [9.65, 10.52, 7.02], [6.62, 1.41, 10.51], [4.28, 4.24, 8.96], [3.49, 5.23, 2.29], [10.07, 8.88, 8.85], [1.51, 9.41, 7.61], [4.54, 7.62, 2.39], [1.34, 6.97, 7.57], [6.59, 7.14, 6.1], [3.57, 10.07, 5.88], [10.32, 3.21, 9.71], [5.69, 9.26, 6.82], [0.65, 3.46, 4.1], [8.38, 6.7, 1.71], [1.17, 5.29, 2.1], [5.48, 0.97, 7.3], [2.8, 6.7, 3.96], [9.13, 7.49, 4.51], [2.42, 7.2, 1.37], [2.15, 2.98, 8.84], [3.29, 3.55, 0.45], [9.35, 8.75, 2.5], [1.28, 0.33, 5.74], [6.71, 2.15, 2.27], [7.94, 6.97, 9.41], [8.6, 4.67, 8.83], [9.67, 5.1, 0.54], [2.57, 10.51, 9.71], [10.15, 9.63, 4.62], [10.02, 8.28, 6.6], [4.06, 8.57, 0.14], [2.17, 3.09, 2.46], [3.71, 8.98, 8.22], [6.3, 5.43, 8.55], [5.89, 5.46, 2.32], [2.59, 4.9, 7.26], [3.51, 6.6, 8.78], [2.79, 0.98, 7.53], [9.72, 5.27, 3.27], [10.27, 3.22, 1.79], [0.09, 7.28, 0.96], [4.36, 1.82, 9.43], [9.26, 2.55, 7.69], [1.77, 8.06, 9.73], [8.18, 3.18, 0.18], [5.07, 8.73, 4.56], [7.26, 4.32, 6.7], [2.8, 1.81, 4.67], [9.77, 1.5, 5.34], [5.69, 7.64, 8.62], [5.08, 6.17, 4.42], [9.42, 3.96, 5.76], [1.55, 8.29, 5.47], [7.72, 0.64, 8.14], [0.73, 7.53, 3.25], [7.81, 8.68, 7.81], [8.31, 0.37, 3.46], [5.66, 3.53, 0.45], [7.64, 5.56, 4.5], [7.8, 4.32, 2.17]], "Ta": [[0.97, 5.78, 5.4], [3.34, 0.93, 1.4], [1.63, 5.28, 10.08], [6.63, 2.89, 8.56], [3.77, 7.41, 6.29], [0.4, 0.9, 8.88], [5.52, 0.8, 4.59], [1.13, 2.79, 6.45], [4.1, 2.88, 6.81], [6.91, 7.67, 3.34], [8.64, 2.82, 3.7]], "Ti": [[5.93, 10.02, 1.86], [0.67, 1.06, 3.21], [8.55, 8.79, 0.18], [7.81, 9.52, 5.56], [6.07, 3.9, 4.78], [5.94, 9.85, 9.37], [8.97, 1.02, 0.86], [8.8, 6.33, 7.0], [0.82, 9.64, 0.96], [4.63, 6.0, 0.27], [4.5, 3.13, 2.77], [2.8, 9.11, 3.65]]}}, "density": {"method": "The volume that VASP's r²SCAN gave after the learned potential's quench.", "known_error": "Against 31 measured amorphous metals it was 3% high on average, and its root-mean-square error in a change was 9%.", "g_per_cm3": 9.52}, "resistivity": {"method": "Calculated by the Kubo–Greenwood formula, in r²SCAN without spin, by our plane-wave PAW DFT code, at 500 eV on a shifted 3×3×3 mesh. The formula's delta function is broadened to a half-width of 0.1 eV at 1/e of its height. The conductivity is averaged over the axes. The structure is VASP's relaxed one, with no thermal motion, so the temperature enters only by the Fermi function. Spin–orbit coupling, localisation beyond the cell, and a real sample's impurities, voids and surfaces are left out.", "known_error": "It narrowly missed our bar on 93 measured amorphous metals with under 40% of Mn, Fe and Co. It was about 10% low on average, and the root-mean-square error of the logarithm was 26% (32% among films), against 53% for one constant. By a split made afterwards, the 71 that are based on transition metals give 21% against 28%, with 83% of clearly different pairs in the right order, where our bar is 85%. All ten that measure over 300 µΩ cm came out at 0.4 to 0.7 of that. Only one of the 93 held nitrogen, and none was a boride or phosphide of an early transition metal.", "at_300_k_microohm_cm": 153.0, "at_other_broadenings_microohm_cm": {"0.05 eV": 150.0, "0.2 eV": 159.0, "0.4 eV": 157.0}, "notes_on_the_results": {"cautions": ["Among the checked alloys that were calculated at 100 to 200 µΩ cm, one constant did as well as this method (22%), so a small difference from another such alloy may not be real."]}}, "density_of_states": {"method": "Our sums over the same levels, in r²SCAN without spin, by our plane-wave PAW DFT code, each broadened by exp(−x²/s²) with s = 0.15 eV, and counting both spins.", "known_error": "It wasn't checked against measurements. A measured Sommerfeld coefficient is larger than the bare one, by the electrons' coupling to vibrations and spins.", "at_the_fermi_level_per_ev_and_atom": 0.8}, "run_times": ["r²SCAN ground state and Kubo–Greenwood sums in our DFT code (100 atoms): 287 s on 16 vCPUs (AMD EPYC)."]}